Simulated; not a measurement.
{"formula": "Ca5Au2In", "space_group": "I4/mcm", "property": "optical response and colour of a metal", "method": {"name": "r²SCAN", "program": "dft", "known_error": "In our tests on 21 metals, its reflectance near 633 nm missed the measured one by 4 percentage points in the median, but by 19 to 28 in copper, TiN and AuAl₂, and in an earlier test by 38 in VN."}, "notes": ["The spectrum is that of independent particles, without local fields or spin–orbit coupling. The free electrons' damping isn't calculated, but taken as 0.1 eV. The transitions between bands are smeared by 0.1 eV, and their lifetimes, which would smooth peaks and dips, are left out.", "A reflectance is a flat surface's at normal incidence, and the colour is that of its mirror reflection in daylight. They and ε are means over polarisations. The film is free-standing and has that mean ε, and the sunlight is AM1.5G. The sphere is far smaller than the wavelength, and a value for a range is a mean over photon energy. The dip is the lowest clear local minimum from 390 to 750 nm, and its place is only rough.", "r²SCAN puts the filled d bands of Au too high, so any transitions from them begin too low, in a true metal by some tenths of an eV.", "The lowest plasmon is taken as the first energy at which ε₁ rises through zero with an ε₂ under 2, or under 5 if that zero is sharp. The strongest peak of energy loss can lie far higher. Over 8 eV ε₁ often grazes zero, so the plasmon can be many eV wide, and another zero could have counted. Its energy hasn't been tested against measurement."], "values": {"unscreened_plasma_energy_of_free_electrons_eV": 2.54, "polarisation_of_plasmon_and_onset": "none, as they are those of the mean ε", "lowest_plasmon_eV": 10.39, "interband_onset_eV": null, "reflectance_percent": {"450 nm": 66, "550 nm": 64, "633 nm": 65, "650 nm": 66}, "permittivity_at_633_nm": {"ε1": -8.9, "ε2": 11}, "dip_in_reflectance": {"wavelength_nm": 570, "reflectance_percent": 63}, "interband_ε2": {"0.5 eV": 78, "0.75 eV": 41, "1 eV": 30, "1.25 eV": 26, "1.5 eV": 19, "2 eV": 11, "3 eV": 2.5, "5 eV": 4.7}, "plasmonic_quality_−ε1/ε2_at_633_nm": 0.8, "colour_CIELAB": {"L*": 84, "a*": -1, "b*": -2, "C*": 2}, "sunlight_absorbed_by_an_opaque_piece_percent": 34, "daylight_through_a_10_nm_film_percent": 39, "width_of_hyperbolic_range_eV": 0.0, "absorption_of_a_small_sphere_in_water_um2_per_um3": {"400 to 700 nm": 46, "700 to 1350 nm": 5.9}, "mean_interband_ε2_from_800_to_2500_nm": 35}, "structure": {"cell": {"a": 8.028, "c": 14.575}, "sites": [["Ca", "4c", 0, 0, 0], ["Ca", "16l", 0.1687, 0.6687, 0.14], ["Au", "8h", 0.3719, 0.8719, 0], ["In", "4a", 0, 0, 0.25]], "relaxed_in": "r²SCAN", "starting_structure": "a calculated one from the Alexandria database"}, "ground_state": {"method": "r²SCAN", "program": "dft", "energy_above_hull_meV_per_atom": 0, "magnetic_order": "none"}, "notes_on_the_results": {"notes": ["The free electrons' plasma energy is 2.54 eV (2.5 across c and 2.6 along c). The mean ε₁ first rises through zero at 3.69 eV, but with an ε₂ of 2.6 that is too damped to count as a plasmon. With such a loss a zero counts only if its width is under a fifth of its energy, and this one's width is 2.39 eV. The lowest zero that is sharp, or has little loss, is the plasmon at 10.39 eV. By axis, the lowest plasmons are: none under 8 eV (a zero at 3.62 eV is too damped) across c and 3.75 eV (a zero at 0.92 eV is too damped) along c.", "Up to 8 eV, the mean ε₂ of the transitions between bands has a local peak of 5.7 at 5.6 eV. It is already over 1 at 0.3 eV, the lowest energy that is looked at, so no onset is given. A clear window, in which it stays under 1 just above the plasmon, is looked for only where the plasmon lies under 5 eV.", "Between 0.5 and 5 eV, a small sphere of it in water absorbs with its most prominent peak at 3.09 eV, where its cross-section for each volume is 146 μm² per μm³ and ε is −3.0 + 1.9i for the polarisation that absorbs most. The sphere's plasmon needs ε₁ near −3.5 and a small ε₂.", "From 5.49 eV to 5.62 eV, ε₁ is negative for one polarisation and positive for another, and that is the widest of several such stretches. But to count as hyperbolic it has to be larger in size than ε₂ in both, and no such range is 0.05 eV wide. Within that stretch it comes nearest at 5.56 eV, where ε is −0.40 + 5.7i across c and 0.36 + 5.7i along c."]}, "run_times": {"this_property": ["r²SCAN single point with independent-particle optics (16 atoms, 147 k-points, 281 bands, k·p interpolation between the k-points): 4.0 min on 4 vCPUs (AMD EPYC)."]}}